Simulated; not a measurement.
{"formula": "KRhO2", "space_group": "P6_3/mmc", "property": "band gap", "method": {"name": "HSE06, without phonons or spin–orbit coupling, but for the values that name the coupling", "program": "dft", "known_error": "In our tests on 13 compounds of Ru, Rh or Os without moments, to which it gave under 2.3 eV, HSE06's gap was always wider than the measured one, by 0.35 eV on average."}, "notes": ["If this gap lies between the filled and the empty d levels of Rh, excitations within that shell can absorb light far below it.", "HSE06's band edges were sought on its k-mesh, at points where the ground state's bands lie at or near their edges, and where its own levels pointed to a narrower gap. So a place that symmetry doesn't fix is usually taken from those bands, and is only rough.", "Coordinates of k are in the reciprocal axes of the conventional cell."], "values": {"band_gap_eV": 3.23, "gap_type": "indirect", "valence_top_at": "near k = (0.1, 0, 0)", "conduction_bottom_at": "near k = (0.29, 0, 0)", "least_direct_gap_eV": 3.49, "least_direct_gap_at": "near k = (0.24, 0, 0)", "band_gap_with_spin_orbit_eV": 3.23}, "structure": {"cell": {"a": 3.191, "c": 11.394}, "sites": [["K", "2c", "1/3", "2/3", 0.25], ["Rh", "2a", 0, 0, 0], ["O", "4f", "1/3", "2/3", 0.5851]], "relaxed_in": "r²SCAN", "starting_structure": "a calculated one from the Open Quantum Materials Database"}, "ground_state": {"method": "r²SCAN", "program": "dft", "energy_above_hull_meV_per_atom": 0, "band_gap_eV": 1.75, "magnetic_order": "none"}, "notes_on_the_results": {"notes": ["Spin–orbit coupling doesn't change the gap in r²SCAN on this structure, and so is taken not to change HSE06's."]}, "run_times": {"this_property": ["HSE06 single point with band energies (8 atoms, 98 k-points, bands at 9 k-points): 14 s on 16 vCPUs (Intel Xeon).", "r²SCAN+SOC single point with band energies (8 atoms, 98 k-points, with a search for the band edges over many further k-points): 6 s on 16 vCPUs (Intel Xeon).", "Together these used 5.3 vCPU-minutes.", "Of these, the runs added for a study of the band edges with spin–orbit coupling (methods run: r²SCAN+SOC) used 96 vCPU-seconds.", "A calculation may also rest on runs that weren't added for it."]}}